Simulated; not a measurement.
{"subject": "A step of wet etching: the Y–O bond of Y(OH)F(H₂O)–OY(OH)₂(H₂O), attacked in water by H₃O⁺ (hydrolysis), with 3 further water molecules", "context": "The cluster is a free molecule that stands for one site of Y₂O₃, with no lattice to hold it. A metal starts with at most four neighbours here, fewer than it has in many solids, and so may react far more easily than its film. Its levels include its uptake of water, which is taken to be fast, so they aren't like for like with a nonmetal's. It can take up only the case's own few waters, which it shares with any second metal, so it may still have too few. The etchant is met in acid baths. Clusters and etchants are crossed systematically, so this needn't be a workable etch, and one step's rate isn't a film's etch rate.", "cluster_smiles": "[OH][Y]([OH])(<-[OH2])[O:2][Y:1]([OH])(<-[OH2])[F]", "etchant_smiles": "[OH3+:3]", "numbered_atoms": "1 is the centre, 2 leaves it, and 3 or an atom like it attacks. Protons on N, O, S and halogens are free to move, so the names are of the starting forms.", "total_charge": 1, "method": {"search": "A learned potential (OrbMol-v2), with a correction for the solvent that we fitted to DFT, searched at random for the complexes, intermediates and saddles, with protons passing directly or by way of the other molecules. It kept only paths on which the named etchant breaks the named bond, though a water may bind the centre too, and which leave the cluster's other bonds whole. So an attack by another of the molecules, on another bond or on a capping group may be faster. It also left out structures with a further bridge to a metal, which can be much lower. Most of that search ran on a quicker network that we taught to copy the potential, which then refined the lowest. A second search tried more of the waters on each metal, and other ways of sharing them and their protons, at the minima and saddles of the likelier paths, and a third did so again at those that then seemed to decide the barrier. DFT converged those that seemed clearly lower, and ωB97M-V chose among them. B3LYP-D4 binds each of a metal's ligands about 10 kJ/mol more weakly than ωB97M-V. That, and its liking for H₃O⁺, were then allowed for in choosing those forms, the paths and the side wells. All structures are closed shells, so no path by way of radicals, or of the solid's own electrons and holes, was searched.", "structures_and_vibrations": "B3LYP-D4 in PySCF, in a C-PCM continuum of water with SMD's radii (but at least 2 Å for metals), then converged the lowest candidates, followed each saddle downhill to both its ends by relaxations in short steps, and gave the vibrations, by differences of its forces. Its basis is def2-SVP on H to F, and def2-TZVP on heavier atoms without the main groups' f functions, with diffuse functions on N, chalcogens and halogens. Every structure, vibration and energy here is from DFT or beyond. ", "energies": "Final energies are single points by PySCF, in the def2-TZVPD basis with density fitting, in SMD's continuum of water at 25 °C, with SMD18's radii for Br and I and at least 2 Å for each metal. Elements past Kr have def2's scalar-relativistic core potentials, and there is no other relativity, no spin–orbit coupling and no counterpoise correction. The second continuum is C-PCM, with 1.2 times the van der Waals radii (1.32 Å for H, and at least 2.4 Å for metals) and no surface tensions. The values in a vacuum are on the same structures. There most ions with two or more negative charges don't bind their last electrons, which only the basis holds in. CCSD(T) is a composite estimate of its basis limit in a vacuum, with ωB97M-V's solvation energy added: Hartree–Fock in quadruple zeta, MP2's correlation extrapolated from triple and quadruple zeta (both by PySCF), and Psi4's DLPNO-CCSD(T) less its local MP2 in triple zeta, with its normal cut-offs, but for a tight one on pairs and looser ones on triples. The bases are jun-cc-pV(n+d)Z for H, B to F and Al to Cl, cc-pwCVnZ for the d block, and aug-cc-pwCVnZ less its highest diffuse shell for the heavier p block, with core potentials from Cu on. The d block's outer cores and the heavier p block's d shells are correlated, and other cores are frozen. On 14 small reactions of ours, the local approximation was 0.014 eV (0.6% of their mean size) from canonical CCSD(T) on average, and at most 0.04 eV (3%), and bound every complex a little too weakly.", "charges_and_bond_orders": "Charges, Wiberg's bond orders (both in intrinsic atomic orbitals) and frontier levels are ωB97M-V's in SMD. Atoms are numbered by their lines in that point's own structure, and angles are in degrees.", "free_energies": "A free energy adds to each method's energy the zero-point and thermal terms of a rigid rotor and harmonic oscillator, with Grimme's free-rotor entropy for soft modes, at 1 mol/L. Each state is the lowest arrangement that was found for it, with no symmetry number or entropy of conformers, so values are for one bond. Changes of conformer and of hydrogen bonds, the moves of protons away from an intermediate's centre or within the reactants' and products' complexes, and a metal's uptake of water are all taken to be fast.", "barriers_and_rates": "The barrier is the largest rise in free energy along the path, from the separate reactants, their complex, or any intermediate that is reached before that rise's top. B3LYP-D4, with estimated thermal terms, judges which minima off the path are so reached. But where such a minimum seemed deep enough to raise the barrier, and its way in lay within about 30 kJ/mol of that top, ωB97M-V at 25 °C settles it for all methods. Every method's barrier is along the path that is lowest by ωB97M-V, which needn't be its own lowest. Rates are Eyring's, with no tunnelling or recrossing. The continuum is that of pure water at 25 °C at every temperature, which is a rough stand-in for a hot or concentrated bath, and its own entropy is counted in the energy. Bringing molecules together costs a gas's entropy here, so a barrier from the separate reactants probably grows too fast with temperature, by roughly 15 kJ/mol in 100 K, and these rates give no reliable activation energy."}, "known_errors": "These calculations missed their check against measurements, in every method. On 31 measured rates of molecules in water, ωB97M-V's barriers are 13 kJ/mol (17%) off on average, which is over a hundredfold in rate. It orders 49 of 53 clearly different pairs of molecules' rates rightly, but its differences are about as far off as the measured ones are large. Against 19 etch rates of Si, Ge and their compounds, each taken as one site's barrier, it's 27 kJ/mol (30%) off, and orders only 16 of 21 clear pairs rightly, so it doesn't predict selectivities. Its 22 activation energies are 30 kJ/mol (51%) too low on average. No molecule tested an oxidation, fluoride's attack on Si, or any bond of Si or Ge but Si–O, and nothing tested HfO₂, ZrO₂, a low-k film or any III–V compound but AlN. For metals, ωB97M-V's barriers are 15 kJ/mol (29%) too low on average for eight exchanges on dissolved Al and Ga. Against nine etch rates of metals' oxides they are 44 (54%) too low, and order only 8 of 14 clear pairs rightly. Water's own path also runs in such a bath, so a barrier above water's doesn't mean that this etchant slows the step. In our own tests, three new searches in place of the one, with an earlier and less thorough way of following them up, moved 102 barriers by 4 kJ/mol (6%) on average, 13 of them by over 10, and by at most 26. Converging and vibrating the structures again in a triple-zeta basis on every atom moved 21 smaller cases' barriers by 1.2 kJ/mol (1.4%) on average, and by at most 4. The forces leave out the grid's response. Adding it, on a finer grid, moved 34 structures' free energies by 0.3 kJ/mol on average (0.4% of a typical barrier), and by at most 3.", "separate_reactants": {"about": "The zero of every level is the cluster alone at 1 mol/L, and the etchant together with its waters at 1 mol/L, each in the continuum. The cluster's form has OH(Y) and OH(Y)(Y) in place of the named form's O(Y)(Y) and OH₂(Y), since none was found that is clearly lower by ωB97M-V. Its metal has taken up no more water there, so the other levels include any that it then binds.", "cluster": {"centre": "Y6", "centre's_charge": 1.62, "centre's_neighbours": [{"atoms": "Y6–O5", "group": "OH(Y), which leaves", "length_ang": 2.242, "bond_order": 0.48, "charge": -0.84, "hydrogen_bonds_accepted": 0}, {"atoms": "Y6–O7", "group": "OH", "length_ang": 2.193, "bond_order": 0.57, "charge": -0.89, "hydrogen_bonds_accepted": 1, "angle_from_the_leaving_atom": 101}, {"atoms": "Y6–O8", "group": "OH", "length_ang": 2.134, "bond_order": 0.74, "charge": -0.95, "hydrogen_bonds_accepted": 0, "angle_from_the_leaving_atom": 110}, {"atoms": "Y6–F9", "group": "F", "length_ang": 2.104, "bond_order": 0.61, "charge": -0.65, "hydrogen_bonds_accepted": 0, "angle_from_the_leaving_atom": 111}], "highest_filled_eV": -10.507, "lowest_empty_eV": 0.458}, "etchant_with_its_waters": {"molecules": "H₃O⁺ + 3 H₂O", "highest_filled_eV": -12.24, "imaginary_modes_counted_as_real_per_cm": ["30i"]}}, "mechanism": "hydrolysis, in which the metal's uptake of water isn't counted as a step of its own", "lowest_path_found": [{"point": "the reactants' complex", "molecules": "Y₂H₁₆O₁₀F⁺", "free_energy_at_25_C_kJ_per_mol": {"ωB97M-V": -142.9, "PBE0-D3(BJ)": -114.9, "r²SCAN-D4": -134.0, "LC-ωPBE-D3(BJ)": -129.8, "ωB97M-V in C-PCM": -196.4}, "energy_without_thermal_terms_by_ωB97M-V_kJ_per_mol": -219.8, "centre": "Y6", "centre's_charge": 1.49, "centre's_neighbours": [{"atoms": "Y6–O5", "group": "OH(Y), which leaves", "length_ang": 2.246, "bond_order": 0.49, "charge": -0.83, "hydrogen_bonds_accepted": 0}, {"atoms": "Y6–O7", "group": "OH₂", "length_ang": 2.425, "bond_order": 0.3, "charge": -0.69, "hydrogen_bonds_accepted": 0, "angle_from_the_leaving_atom": 106}, {"atoms": "Y6–F9", "group": "F", "length_ang": 2.11, "bond_order": 0.62, "charge": -0.64, "hydrogen_bonds_accepted": 0, "angle_from_the_leaving_atom": 99}, {"atoms": "Y6–O10", "group": "OH₂", "length_ang": 2.392, "bond_order": 0.31, "charge": -0.75, "hydrogen_bonds_accepted": 0, "angle_from_the_leaving_atom": 80}, {"atoms": "Y6–O11", "group": "OH₂", "length_ang": 2.423, "bond_order": 0.3, "charge": -0.7, "hydrogen_bonds_accepted": 0, "angle_from_the_leaving_atom": 158}, {"atoms": "Y6–O12", "group": "OH", "length_ang": 2.227, "bond_order": 0.52, "charge": -0.86, "hydrogen_bonds_accepted": 2, "angle_from_the_leaving_atom": 90}]}, {"point": "saddle 1", "what": "Between the two ends of its descents, Y6–O5 breaks.", "unstable_mode_per_cm": "122i", "that_mode_mostly_changes": ["O5–Y6"], "free_energy_at_25_C_kJ_per_mol": {"ωB97M-V": -92.2, "PBE0-D3(BJ)": -74.6, "r²SCAN-D4": -91.2, "LC-ωPBE-D3(BJ)": -84.2, "ωB97M-V in C-PCM": -131.0}, "energy_without_thermal_terms_by_ωB97M-V_kJ_per_mol": -172.0, "centre": "Y6", "centre's_charge": 1.62, "centre's_neighbours": [{"atoms": "Y6–O5", "group": "OH(Y), which leaves", "length_ang": 3.099, "bond_order": 0.09, "charge": -0.86, "hydrogen_bonds_accepted": 1}, {"atoms": "Y6–O7", "group": "OH₂", "length_ang": 2.371, "bond_order": 0.33, "charge": -0.73, "hydrogen_bonds_accepted": 0, "angle_from_the_leaving_atom": 98}, {"atoms": "Y6–O8", "group": "OH₂", "length_ang": 2.386, "bond_order": 0.32, "charge": -0.74, "hydrogen_bonds_accepted": 0, "angle_from_the_leaving_atom": 69}, {"atoms": "Y6–F9", "group": "F", "length_ang": 2.077, "bond_order": 0.68, "charge": -0.61, "hydrogen_bonds_accepted": 0, "angle_from_the_leaving_atom": 154}, {"atoms": "Y6–O11", "group": "OH₂", "length_ang": 2.345, "bond_order": 0.34, "charge": -0.75, "hydrogen_bonds_accepted": 0, "angle_from_the_leaving_atom": 53}, {"atoms": "Y6–O12", "group": "OH", "length_ang": 2.187, "bond_order": 0.58, "charge": -0.9, "hydrogen_bonds_accepted": 1, "angle_from_the_leaving_atom": 84}], "other_imaginary_modes_counted_as_real_per_cm": ["25i"]}, {"point": "the products' complex", "molecules": "YH₁₀O₆⁺ + YH₆O₄F", "free_energy_at_25_C_kJ_per_mol": {"ωB97M-V": -105.6, "PBE0-D3(BJ)": -91.4, "r²SCAN-D4": -104.8, "LC-ωPBE-D3(BJ)": -99.7, "ωB97M-V in C-PCM": -141.5}, "energy_without_thermal_terms_by_ωB97M-V_kJ_per_mol": -183.2, "centre": "Y6", "centre's_charge": 1.6, "centre's_neighbours": [{"atoms": "Y6–O5", "group": "OH₂(Y), which leaves", "length_ang": 3.753, "bond_order": 0, "charge": -0.74, "hydrogen_bonds_accepted": 0}, {"atoms": "Y6–O7", "group": "OH₂", "length_ang": 2.399, "bond_order": 0.31, "charge": -0.74, "hydrogen_bonds_accepted": 0}, {"atoms": "Y6–O8", "group": "OH₂", "length_ang": 2.397, "bond_order": 0.31, "charge": -0.74, "hydrogen_bonds_accepted": 0}, {"atoms": "Y6–F9", "group": "F", "length_ang": 2.095, "bond_order": 0.65, "charge": -0.63, "hydrogen_bonds_accepted": 0}, {"atoms": "Y6–O12", "group": "OH", "length_ang": 2.202, "bond_order": 0.55, "charge": -0.9, "hydrogen_bonds_accepted": 1}, {"atoms": "Y6–O13", "group": "OH", "length_ang": 2.201, "bond_order": 0.56, "charge": -0.91, "hydrogen_bonds_accepted": 1}]}], "barrier": {"at_25_C_kJ_per_mol": {"ωB97M-V": 50.8, "PBE0-D3(BJ)": 40.3, "r²SCAN-D4": 42.9, "LC-ωPBE-D3(BJ)": 45.6, "ωB97M-V in C-PCM": 65.4}, "range_over_the_methods_kJ_per_mol": 25.1, "that_range_as_percent_of_ωB97M-V's_barrier": 49, "by_ωB97M-V_it_runs": "from the reactants' complex to saddle 1", "its_parts_by_ωB97M-V_kJ_per_mol": {"energy_in_a_vacuum": 45.5, "the_continuum": 2.3, "zero_point_energy": -1.0, "thermal_enthalpy": -4.4, "minus_T_times_entropy": 8.3}, "the_same_rise_by_the_structures'_B3LYP-D4_kJ_per_mol": 42.6}, "rates": [{"celsius": 25, "barrier_by_ωB97M-V_kJ_per_mol": 50.8, "log10_of_the_rate_per_second_with_1_mol_per_L_of_etchant": {"ωB97M-V": 3.9, "PBE0-D3(BJ)": 5.7, "r²SCAN-D4": 5.3, "LC-ωPBE-D3(BJ)": 4.8, "ωB97M-V in C-PCM": 1.3}}, {"celsius": 80, "barrier_by_ωB97M-V_kJ_per_mol": 52.6, "log10_of_the_rate_per_second_with_1_mol_per_L_of_etchant": {"ωB97M-V": 5.1, "PBE0-D3(BJ)": 6.6, "r²SCAN-D4": 6.3, "LC-ωPBE-D3(BJ)": 5.9, "ωB97M-V in C-PCM": 2.9}}, {"celsius": 160, "barrier_by_ωB97M-V_kJ_per_mol": 55.6, "log10_of_the_rate_per_second_with_1_mol_per_L_of_etchant": {"ωB97M-V": 6.3, "PBE0-D3(BJ)": 7.5, "r²SCAN-D4": 7.2, "LC-ωPBE-D3(BJ)": 6.9, "ωB97M-V in C-PCM": 4.5}}], "net_reaction": {"about": "That bond's reaction with the neutral reagent, between separate molecules in the continuum with no explicit water, each at 1 mol/L but for water, which is pure. The form of [OH][Y]([OH])(<-[OH2])[O][Y]([OH])(<-[OH2])[F] that is used has OH(Y) and OH(Y)(Y) in place of the named form's O(Y)(Y) and OH₂(Y), since none was found that is clearly lower by ωB97M-V. Against eight measured equilibria, ωB97M-V's net reactions are 28 kJ/mol (109%) too favourable for the four in which HF replaces a borate's OH, and 6 (47%) off on average for the rest.", "smiles": "O + [OH][Y]([OH])(<-[OH2])[O][Y]([OH])(<-[OH2])[F] >> [OH][Y]([OH])(<-[OH2])[F] + [OH][Y]([OH])([OH])<-[OH2]", "free_energy_at_25_C_kJ_per_mol": {"ωB97M-V": 39.3, "PBE0-D3(BJ)": 45.6, "r²SCAN-D4": 43.3, "LC-ωPBE-D3(BJ)": 43.6, "CCSD(T)": 39.9, "ωB97M-V in C-PCM": 49.2}, "energy_without_thermal_terms_by_ωB97M-V_kJ_per_mol": 70.7}, "starts_in_the_search": 10980, "series": ["M(OH)F(H₂O)–OM(OH)₂(H₂O), in which what changes is the element M", "Y(OH)F(H₂O)–OY(OH)₂(H₂O) with each etchant"], "structures_ang": {"the separate cluster": ["O 0.998 -3.219 0.296", "Y 0.105 -1.608 -0.771", "O -1.056 -2.201 -2.450", "O 1.674 0.009 -1.302", "O -1.166 -0.348 0.561", "Y -0.791 1.825 0.968", "O 1.219 2.051 0.122", "O -0.811 2.196 3.070", "F -2.149 3.045 -0.077", "H 1.009 -4.166 0.102", "H -1.150 -3.060 -2.882", "H 1.545 0.882 -0.743", "H 1.807 0.273 -2.225", "H 1.986 2.335 0.639", "H -1.369 2.773 3.607", "H -1.850 -0.788 1.087"], "the reactants' complex": ["O -0.711 3.786 -1.037", "Y -0.082 1.751 -1.085", "O 1.941 1.697 -0.188", "O 0.764 -0.437 -1.872", "O -0.921 1.073 0.926", "Y -0.628 -1.079 1.500", "O 0.101 -1.061 3.812", "O -1.998 0.452 -1.868", "F -2.483 -1.432 2.443", "O 1.647 -0.361 1.332", "O 0.420 -3.263 1.553", "O -1.157 -1.693 -0.574", "O 0.469 2.140 -3.411", "H -0.720 4.598 -1.557", "H 2.271 2.468 0.294", "H -1.867 -0.434 -1.407", "H 1.646 -0.639 -1.527", "H -0.367 -1.554 4.504", "H -1.817 1.398 1.101", "H -2.859 0.786 -1.574", "H 2.329 -1.016 1.121", "H 1.044 -1.121 4.033", "H 1.833 0.464 0.747", "H 1.112 -3.450 2.208", "H 0.735 -3.648 0.720", "H -1.426 -2.588 -0.824", "H 0.139 -1.090 -1.432", "H 0.050 2.861 -3.907", "H 0.535 1.394 -4.029"], "saddle 1": ["O -1.614 2.893 0.882", "Y -1.037 0.875 0.533", "O 0.724 0.733 1.918", "O -1.215 -1.469 0.152", "O 0.233 1.079 -1.293", "Y 2.402 -1.074 -0.782", "O 1.843 -1.552 1.472", "O 2.862 0.924 0.438", "F 4.180 -2.062 -1.206", "O -2.553 0.187 2.327", "O 1.861 -0.062 -2.826", "O 0.771 -2.491 -1.118", "O -3.051 0.700 -0.870", "H -2.283 3.584 0.939", "H 0.709 1.097 2.814", "H 2.931 1.737 -0.086", "H -0.468 -1.918 -0.390", "H 1.255 -2.314 1.592", "H 0.613 1.971 -1.315", "H 2.070 1.044 1.060", "H -2.870 -0.730 2.352", "H 1.338 -0.737 1.812", "H -3.326 0.737 2.535", "H 1.074 0.449 -2.392", "H 1.503 -0.613 -3.540", "H 0.550 -2.749 -2.025", "H -2.053 -1.856 -0.140", "H -3.418 1.528 -1.217", "H -3.031 0.089 -1.624"], "the products' complex": ["O -1.238 -1.498 0.750", "Y -0.979 0.812 0.811", "O -1.950 1.184 2.649", "O 1.148 0.783 1.472", "O -0.517 0.819 -1.499", "Y 2.081 -1.848 -1.026", "O 2.119 -1.635 1.363", "O 2.753 0.401 -0.542", "F 3.562 -3.081 -1.845", "O -0.881 3.186 0.401", "O -3.218 0.927 -0.173", "O 0.305 -3.055 -0.537", "O 1.063 -0.807 -2.676", "H -1.561 -1.966 1.534", "H -2.685 1.483 3.194", "H 2.640 1.032 -1.270", "H 1.453 1.345 2.198", "H 1.589 -2.297 1.833", "H -1.137 1.193 -2.141", "H 2.170 0.729 0.219", "H -0.802 3.791 1.156", "H 1.713 -0.734 1.581", "H -0.255 3.513 -0.265", "H -3.333 1.131 -1.114", "H -3.910 1.423 0.291", "H -0.173 -3.500 -1.251", "H -0.634 -2.159 0.224", "H 0.583 -1.336 -3.329", "H 0.095 0.163 -2.010"]}, "run_times": ["search by a learned potential (OrbMol-v2) plus a model of solvation (29 atoms): 779 s on 32 vCPUs (AMD EPYC).", "convergence of saddles, with the descents to their ends, by B3LYP-D4 in C-PCM water, in PySCF, 2 runs (29 atoms): 469 to 1,147 s each on 16 vCPUs (AMD EPYC, Intel Xeon).", "relaxation of the lowest candidates by B3LYP-D4 in C-PCM water, in PySCF, 4 runs (29 atoms): 474 to 840 s each on 16 vCPUs (AMD EPYC, Intel Xeon).", "search by a learned potential (OrbMol-v2) plus a model of solvation, 7 runs (13 to 29 atoms): 84 to 946 s each on 16 vCPUs (AMD EPYC, Intel Xeon).", "vibrations by B3LYP-D4 in C-PCM water, in PySCF, 3 runs (29 atoms): 869 to 1,024 s each on 32 vCPUs (AMD EPYC, Intel Xeon).", "def2-TZVPD single points in PySCF, in four functionals in SMD water, and in ωB97M-V also in C-PCM and a vacuum, 6 runs (29 atoms): 807 to 1,033 s each on 8 vCPUs (AMD EPYC, Intel Xeon).", "relaxation of the lowest candidates by B3LYP-D4 in C-PCM water, in PySCF, 2 runs (16 atoms): 291 to 478 s each on 8 vCPUs (AMD EPYC).", "vibrations by B3LYP-D4 in C-PCM water, in PySCF, 2 runs (16 atoms): 281 to 327 s each on 16 vCPUs (AMD EPYC, Intel Xeon).", "def2-TZVPD single points in PySCF, in four functionals in SMD water, and in ωB97M-V also in C-PCM and a vacuum, 6 runs (3 to 16 atoms): 18 to 558 s each on 4 vCPUs (AMD EPYC, Intel Xeon).", "relaxation of the lowest candidates by B3LYP-D4 in C-PCM water, in PySCF, 4 runs (3 to 13 atoms): 17 to 180 s each on 4 vCPUs (AMD EPYC).", "vibrations by B3LYP-D4 in C-PCM water, in PySCF, 4 runs (3 to 13 atoms): 7 to 194 s each on 4 vCPUs (AMD EPYC, Intel Xeon).", "search by a learned potential (OrbMol-v2) plus a model of solvation, 3 runs (3 to 10 atoms): 10 to 288 s each on 4 vCPUs (AMD EPYC)."]}